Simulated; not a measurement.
{"formula": "Nb4ZnInC2", "space_group": "P-6m2", "property": "Bader charges", "method": {"name": "r²SCAN, with Bader's analysis of the density", "program": "our DFT code", "known_error": "In our tests on over 100 crystals, our DFT code's and VASP's mean charges of an element differed by 0.01 e in the median, and by about 0.3 e at most, in perchlorates, where our DFT code's match a calculation with all the electrons."}, "notes": ["Sites are numbered by element in the order of the structure's list, and are given only where an element's atoms differ by 0.05 e or more.", "A Bader charge is not an oxidation state: in a salt it's usually smaller, and in an alloy it also counts how the atoms share the space.", "Our own script averages the atoms' charges, and gives any maximum of the density on a bond between two like atoms of a non-metal or metalloid to those atoms.", "Electrons between the atoms, as in an electride, count as an atom's unless the density has a maximum there."], "structure": {"cell": {"a": 3.165, "c": 14.011}, "sites": [["Nb", "2g", 0, 0, 0.3265], ["Nb", "2h", "1/3", "2/3", 0.1563], ["Zn", "1a", 0, 0, 0], ["In", "1d", "1/3", "2/3", 0.5], ["C", "2i", "2/3", "1/3", 0.2401]], "relaxed_in": "r²SCAN", "starting_structure": "a calculated one from the Open Quantum Materials Database"}, "values": {"mean_charges_e": {"Nb": 1.25, "Zn": -0.66, "In": -0.54, "C": -1.89}, "charges_of_unlike_sites_e": {"Nb1": 1.2, "Nb2": 1.29}, "mean_basin_volumes_Å3": {"Nb": 14.2, "Zn": 19.1, "In": 23.0, "C": 11.3}}, "ground_state": {"method": "r²SCAN", "program": "our DFT code", "energy_above_hull_meV_per_atom": 40, "magnetic_order": "none"}, "run_times": {"this_property": ["Our DFT code, r²SCAN single point with Bader charges (8 atoms, 1,024 k-points): 31 s on 4 vCPUs (AMD EPYC)."]}}